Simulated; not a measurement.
{"material": "amorphous Al₀.₆B₀.₄O₁.₅ on SiGe", "family": "amorphous insulators on silicon, germanium and other cubic channels", "design": {"channel": "SiGe", "host": "Al", "guest": "B", "share": 0.4, "nitrogen": 0}, "what": "one periodic stack of amorphous Al₀.₆B₀.₄O₁.₅ and SiGe(001), with two interfaces", "formula": "Al36B24Ge44O106Si44", "method": "A stack is periodic, with two abrupt interfaces on SiGe(001), and has no native oxide, interlayer, hydrogen or fixed charge. The insulator has just enough extra anions to take the electrons of the faces' cut bonds. The channel is an unstrained, ordered cell of eight atoms, and not a random alloy. The insulator was melted and quenched between the faces by the learned potential PET-MAD, with every mass set to 25 u, under restraints that keep the channel whole, its back bonds free of anions, the anions apart and the film unpolarised. Then r²SCAN relaxed it for up to about eight steps at one k-point, with the channel's inner planes held, and lined up the two sides by the potentials at their atoms. The insulator's edges are medians over 6 cells of the glass alone, which PET-MAD quenched and r²SCAN relaxed. They are from PBE0 with 1/ε∞ of exact exchange, in one snapshot of PET-MAD's zero-point and 300 K vibrations. The channel's edges are HSE06's at r²SCAN's lattice, with the valence edge raised as spin–orbit coupling raises r²SCAN's. The code is our DFT code, but for the channel's lattice and spin–orbit shift and the glass's ε∞, which are VASP's.", "check_against_measurements": {"summary": "This method failed its check, against internal photoemission from one group on 12 channels and photoemission from seven groups on silicon. Between channels, a change in the insulator's conduction edge over the channel's valence edge was 0.68 eV off (root mean square), where 0.5 was allowed and predicting no change gives 0.70. A change of insulator was 0.69 eV off for electrons, against 0.64, and 0.87 for holes, against 0.92. Without silica, both were about twice as far off as predicting no change. Against internal photoemission, the conduction edges of insulators other than silica lay 0.5 eV too low on silicon, on average, and 0.5 eV too high on germanium. Barriers for holes were 0.7 eV too high on average, and Al₂O₃'s and HfO₂'s on silicon 0.9 to 2.3 eV too high. Nine of the alloy channels weren't compared, SiGe among them. The channel's gap, which the barrier for electrons subtracts, is unchecked, as are the density, the permittivity and the bonds.", "properties": {}}, "caveats": ["The potential feels no long-range field, and it sets where the ions near the interface end up, and so the interface's dipole. Melting eight pairs again in r²SCAN moved their mean barriers by up to 0.7 eV, and the standard errors leave that out.", "A stack has a gap if r²SCAN gives it over 0.3 eV at its one k-point. The others are averaged in, and the mean is unsound if they are the majority.", "By our own rule, a cell is partly crystallised if its cations' strongest Bragg peak is over half a perfect crystal's. Glassy ones have 0.15 to 0.4 of it, and some lie between.", "The hybrid's gaps of these glasses can miss those of real films by about 2 eV either way. Silica's is 9.9 eV against a measured 8.9 (Afanas'ev and Stesmans, 2000)."], "this_stack": {"electron_barrier_ev": 2.64, "hole_barrier_ev": 4.803, "r2scan_gap_at_one_k_point_ev": 0.376}, "mean_of_all_stacks": {"electron_barrier_ev": 2.544, "hole_barrier_ev": 4.9, "percent_with_a_gap": 90.0}, "partly_crystallised": false, "strongest_bragg_peak_of_the_cations": 0.154, "mean_atom_of_the_channel_faces": {"bonds_to_insulator_anions": 1.938, "bonds_to_insulator_cations": 0.0, "bonds_along_the_face": 0.0, "share_with_under_four_bonds": 0.125}, "largest_force_left_ev_angstrom": 0.135, "quench_ps": 13.8, "structure_from_learned_potential": {"lattice_angstrom": [[11.106, 0.0, 0.0], [0.0, 11.106, 0.0], [0.0, 0.0, 33.264]], "sites_fractional": [["Si", 0.0217, 0.0084, 0.4137], ["Ge", 0.2472, 0.2035, 0.416], ["Si", 0.0157, 0.5848, 0.4349], ["Ge", 0.2554, 0.7755, 0.426], ["Si", 0.5362, 0.0259, 0.4151], ["Ge", 0.7417, 0.2381, 0.4152], ["Si", 0.52, 0.5377, 0.4231], ["Ge", 0.7339, 0.7439, 0.415], ["Si", 0.1311, 0.3734, 0.3886], ["Ge", 0.3884, 0.1122, 0.3711], ["Si", 0.1329, 0.8743, 0.3739], ["Ge", 0.3777, 0.6386, 0.3801], ["Si", 0.6154, 0.3836, 0.3802], ["Ge", 0.8876, 0.1291, 0.3744], ["Si", 0.6239, 0.8809, 0.3732], ["Ge", 0.8899, 0.6287, 0.3776], ["Si", 0.0093, 0.2613, 0.3368], ["Ge", 0.249, 0.9982, 0.3315], ["Si", 0.0052, 0.7533, 0.3337], ["Ge", 0.2496, 0.5026, 0.3398], ["Si", 0.5056, 0.2564, 0.3345], ["Ge", 0.7542, 0.0042, 0.3335], ["Si", 0.5017, 0.751, 0.3342], ["Ge", 0.7494, 0.5003, 0.3368], ["Si", 0.1223, 0.125, 0.2921], ["Ge", 0.3778, 0.375, 0.2921], ["Si", 0.1223, 0.625, 0.2921], ["Ge", 0.3778, 0.875, 0.2921], ["Si", 0.6223, 0.125, 0.2921], ["Ge", 0.8778, 0.375, 0.2921], ["Si", 0.6223, 0.625, 0.2921], ["Ge", 0.8778, 0.875, 0.2921], ["Si", 0.0027, 0.0, 0.2504], ["Ge", 0.2472, 0.25, 0.2504], ["Si", 0.0027, 0.5, 0.2504], ["Ge", 0.2472, 0.75, 0.2504], ["Si", 0.5027, 0.0, 0.2504], ["Ge", 0.7472, 0.25, 0.2504], ["Si", 0.5027, 0.5, 0.2504], ["Ge", 0.7472, 0.75, 0.2504], ["Si", 0.1223, 0.375, 0.2087], ["Ge", 0.3778, 0.125, 0.2087], ["Si", 0.1223, 0.875, 0.2087], ["Ge", 0.3778, 0.625, 0.2087], ["Si", 0.6223, 0.375, 0.2087], ["Ge", 0.8778, 0.125, 0.2087], ["Si", 0.6223, 0.875, 0.2087], ["Ge", 0.8778, 0.625, 0.2087], ["Si", 0.0027, 0.25, 0.1669], ["Ge", 0.2472, 0.0, 0.1669], ["Si", 0.0027, 0.75, 0.1669], ["Ge", 0.2472, 0.5, 0.1669], ["Si", 0.5027, 0.25, 0.1669], ["Ge", 0.7472, 0.0, 0.1669], ["Si", 0.5027, 0.75, 0.1669], ["Ge", 0.7472, 0.5, 0.1669], ["Si", 0.1223, 0.125, 0.1252], ["Ge", 0.3778, 0.375, 0.1252], ["Si", 0.1223, 0.625, 0.1252], ["Ge", 0.3778, 0.875, 0.1252], ["Si", 0.6223, 0.125, 0.1252], ["Ge", 0.8778, 0.375, 0.1252], ["Si", 0.6223, 0.625, 0.1252], ["Ge", 0.8778, 0.875, 0.1252], ["Si", 0.9973, 0.0039, 0.0852], ["Ge", 0.2472, 0.2499, 0.0824], ["Si", 0.0053, 0.4974, 0.0834], ["Ge", 0.2513, 0.746, 0.0829], ["Si", 0.5001, 0.003, 0.0828], ["Ge", 0.7452, 0.2528, 0.0817], ["Si", 0.503, 0.5029, 0.0829], ["Ge", 0.7429, 0.7528, 0.0856], ["Si", 0.1197, 0.3728, 0.0399], ["Ge", 0.3803, 0.1282, 0.0396], ["Si", 0.1182, 0.8752, 0.0472], ["Ge", 0.3792, 0.6231, 0.039], ["Si", 0.6253, 0.3858, 0.0399], ["Ge", 0.8762, 0.1265, 0.0417], ["Si", 0.6161, 0.8725, 0.0434], ["Ge", 0.8802, 0.6311, 0.0479], ["Si", 0.0097, 0.2334, 0.9986], ["Ge", 0.2143, 0.0203, 0.0048], ["Si", 0.9869, 0.7651, 0.0059], ["Ge", 0.2637, 0.4804, 0.995], ["Si", 0.4875, 0.2752, 0.0001], ["Ge", 0.7672, 0.9724, 0.0031], ["Si", 0.5177, 0.7384, 0.9984], ["Ge", 0.7419, 0.5401, 0.0006], ["Al", 0.42, 0.7422, 0.5486], ["O", 0.4846, 0.1387, 0.5239], ["B", 0.627, 0.2668, 0.933], ["O", 0.8529, 0.0094, 0.7303], ["O", 0.658, 0.4949, 0.6539], ["O", 0.1437, 0.8164, 0.8515], ["O", 0.4718, 0.3401, 0.532], ["O", 0.4097, 0.3411, 0.884], ["Al", 0.5181, 0.9921, 0.504], ["B", 0.1778, 0.6225, 0.5333], ["B", 0.6526, 0.2871, 0.8069], ["Al", 0.1014, 0.3744, 0.7991], ["Al", 0.7786, 0.9237, 0.692], ["Al", 0.3267, 0.8461, 0.9353], ["Al", 0.6911, 0.0985, 0.8717], ["O", 0.7664, 0.7992, 0.4656], ["O", 0.3948, 0.6024, 0.7957], ["Al", 0.41, 0.6744, 0.6485], ["Al", 0.2351, 0.8628, 0.6836], ["B", 0.6022, 0.879, 0.7919], ["O", 0.8084, 0.356, 0.6327], ["O", 0.9378, 0.9345, 0.4438], ["B", 0.8854, 0.1306, 0.7223], ["O", 0.0239, 0.6924, 0.9664], ["O", 0.1284, 0.6719, 0.4397], ["O", 0.2823, 0.2401, 0.6538], ["O", 0.3776, 0.2666, 0.7321], ["O", 0.1706, 0.8835, 0.7348], ["Al", 0.4924, 0.9393, 0.8668], ["O", 0.2653, 0.7121, 0.9133], ["O", 0.3723, 0.8712, 0.7241], ["O", 0.9822, 0.8672, 0.7914], ["Al", 0.4099, 0.4879, 0.5139], ["Al", 0.8855, 0.2473, 0.5021], ["O", 0.1144, 0.1363, 0.9872], ["B", 0.3069, 0.5398, 0.8131], ["O", 0.621, 0.9386, 0.7088], ["O", 0.6194, 0.2317, 0.5731], ["O", 0.3014, 0.632, 0.5297], ["O", 0.007, 0.9816, 0.5941], ["O", 0.7323, 0.625, 0.5297], ["Al", 0.3807, 0.3103, 0.7794], ["O", 0.122, 0.2199, 0.7981], ["B", 0.0109, 0.5188, 0.7354], ["O", 0.9886, 0.7157, 0.6787], ["Al", 0.026, 0.8655, 0.5554], ["B", 0.6004, 0.0346, 0.6789], ["B", 0.0868, 0.9928, 0.6262], ["B", 0.6246, 0.6628, 0.5395], ["Al", 0.1276, 0.611, 0.67], ["O", 0.9315, 0.6146, 0.739], ["O", 0.8911, 0.8708, 0.998], ["O", 0.8251, 0.5315, 0.957], ["Al", 0.13, 0.8797, 0.8012], ["B", 0.987, 0.4847, 0.872], ["B", 0.2077, 0.148, 0.8121], ["O", 0.5194, 0.3013, 0.8092], ["O", 0.8533, 0.157, 0.6053], ["B", 0.9594, 0.0759, 0.8867], ["O", 0.4489, 0.5307, 0.6356], ["B", 0.1699, 0.2131, 0.6439], ["Al", 0.3525, 0.2423, 0.5053], ["B", 0.9144, 0.7078, 0.7136], ["O", 0.1133, 0.5877, 0.6185], ["O", 0.4598, 0.5355, 0.9091], ["O", 0.5154, 0.345, 0.6645], ["O", 0.1201, 0.0943, 0.4419], ["O", 0.6711, 0.9556, 0.517], ["O", 0.5704, 0.2107, 0.965], ["O", 0.1403, 0.0877, 0.6417], ["Al", 0.8517, 0.8971, 0.7687], ["Al", 0.9105, 0.642, 0.9314], ["B", 0.5366, 0.2401, 0.5449], ["O", 0.2631, 0.5843, 0.8505], ["B", 0.0711, 0.6756, 0.5959], ["O", 0.6325, 0.6281, 0.4324], ["Al", 0.8236, 0.0063, 0.6157], ["O", 0.5991, 0.7831, 0.5529], ["B", 0.5364, 0.4563, 0.6512], ["Al", 0.521, 0.8182, 0.7177], ["Al", 0.1514, 0.6784, 0.8765], ["O", 0.3835, 0.7663, 0.6008], ["O", 0.0763, 0.2907, 0.6377], ["O", 0.9224, 0.5932, 0.4715], ["O", 0.4558, 0.7588, 0.859], ["O", 0.5893, 0.3773, 0.9215], ["O", 0.9842, 0.7588, 0.6065], ["O", 0.4775, 0.9702, 0.455], ["O", 0.2574, 0.7013, 0.6735], ["O", 0.2313, 0.9323, 0.9623], ["O", 0.1052, 0.5384, 0.5195], ["O", 0.0495, 0.2687, 0.4981], ["Al", 0.2644, 0.9767, 0.5355], ["O", 0.3798, 0.3637, 0.9863], ["Al", 0.9284, 0.2468, 0.6432], ["O", 0.989, 0.4238, 0.762], ["O", 0.4021, 0.8931, 0.526], ["O", 0.8936, 0.4303, 0.8893], ["O", 0.265, 0.4291, 0.7967], ["O", 0.914, 0.1525, 0.6839], ["O", 0.1176, 0.7135, 0.5582], ["O", 0.2763, 0.3881, 0.5076], ["Al", 0.8309, 0.3552, 0.7496], ["O", 0.2862, 0.8221, 0.7893], ["O", 0.8042, 0.4117, 0.7012], ["O", 0.3393, 0.942, 0.8908], ["O", 0.3513, 0.232, 0.4535], ["O", 0.4571, 0.8016, 0.9597], ["Al", 0.7723, 0.8989, 0.9103], ["O", 0.6253, 0.6465, 0.9875], ["O", 0.4589, 0.5, 0.4646], ["O", 0.6449, 0.9355, 0.881], ["O", 0.1154, 0.9476, 0.5194], ["O", 0.5069, 0.1045, 0.679], ["O", 0.5216, 0.7237, 0.6791], ["O", 0.8448, 0.0227, 0.8823], ["O", 0.83, 0.7932, 0.7233], ["O", 0.9339, 0.288, 0.9624], ["O", 0.0532, 0.4511, 0.8404], ["B", 0.9801, 0.8137, 0.6472], ["O", 0.9661, 0.1962, 0.8845], ["Al", 0.3836, 0.6428, 0.8846], ["O", 0.6998, 0.2006, 0.8307], ["O", 0.1883, 0.0259, 0.8224], ["O", 0.5181, 0.1049, 0.8721], ["B", 0.2818, 0.86, 0.7503], ["Al", 0.1271, 0.4054, 0.4923], ["B", 0.482, 0.4173, 0.9048], ["O", 0.5572, 0.7781, 0.769], ["O", 0.0824, 0.4422, 0.4357], ["O", 0.0583, 0.0077, 0.8949], ["O", 0.1035, 0.5168, 0.7099], ["O", 0.7447, 0.9157, 0.5828], ["O", 0.7264, 0.9795, 0.9536], ["B", 0.7514, 0.4218, 0.6643], ["Al", 0.8382, 0.6936, 0.499], ["O", 0.879, 0.2083, 0.7524], ["O", 0.9044, 0.8247, 0.5235], ["O", 0.3391, 0.9153, 0.6491], ["O", 0.3242, 0.1943, 0.8174], ["O", 0.8361, 0.3238, 0.5429], ["Al", 0.0861, 0.1036, 0.4976], ["O", 0.9161, 0.0838, 0.5038], ["O", 0.2437, 0.1275, 0.5193], ["Al", 0.7648, 0.2777, 0.5849], ["O", 0.7068, 0.0292, 0.656], ["Al", 0.4327, 0.7571, 0.8059], ["O", 0.7114, 0.3643, 0.7828], ["Al", 0.4154, 0.2384, 0.6819], ["Al", 0.849, 0.9388, 0.4875], ["B", 0.6775, 0.8869, 0.5521], ["O", 0.7264, 0.2174, 0.9139], ["Al", 0.8783, 0.2913, 0.9127], ["O", 0.2515, 0.9328, 0.5852], ["Al", 0.1872, 0.9593, 0.8733], ["O", 0.7168, 0.909, 0.7941], ["O", 0.8339, 0.7607, 0.9121], ["B", 0.3263, 0.8779, 0.6115], ["O", 0.8097, 0.2873, 0.4589], ["O", 0.5125, 0.6062, 0.5386], ["Al", 0.4478, 0.2269, 0.8516], ["O", 0.0217, 0.597, 0.8912], ["O", 0.5043, 0.9231, 0.8127], ["O", 0.6405, 0.1175, 0.4316], ["O", 0.0938, 0.8865, 0.652], ["O", 0.8769, 0.8878, 0.6515]]}, "structure_after_r2scan": {"lattice_angstrom": [[11.106, 0.0, 0.0], [0.0, 11.106, 0.0], [0.0, 0.0, 33.264]], "sites_fractional": [["Si", 0.0194, 0.0001, 0.4108], ["Ge", 0.2434, 0.1974, 0.4148], ["Si", 0.0069, 0.5769, 0.432], ["Ge", 0.2492, 0.7694, 0.4284], ["Si", 0.5303, 0.0189, 0.4127], ["Ge", 0.7368, 0.2327, 0.4139], ["Si", 0.5163, 0.5296, 0.4189], ["Ge", 0.7274, 0.7368, 0.4114], ["Si", 0.1294, 0.3666, 0.3869], ["Ge", 0.3842, 0.11, 0.3693], ["Si", 0.1352, 0.8676, 0.3737], ["Ge", 0.3722, 0.6386, 0.38], ["Si", 0.6146, 0.3777, 0.3786], ["Ge", 0.885, 0.1262, 0.3739], ["Si", 0.6203, 0.8764, 0.3712], ["Ge", 0.8858, 0.6257, 0.3751], ["Si", 0.0063, 0.2576, 0.336], ["Ge", 0.2452, 0.9941, 0.3305], ["Si", 0.0051, 0.7528, 0.3329], ["Ge", 0.2486, 0.5009, 0.3393], ["Si", 0.503, 0.2537, 0.3334], ["Ge", 0.7519, 0.0017, 0.3328], ["Si", 0.4968, 0.7468, 0.3332], ["Ge", 0.7467, 0.497, 0.3355], ["Si", 0.1223, 0.125, 0.2921], ["Ge", 0.3778, 0.375, 0.2921], ["Si", 0.1223, 0.625, 0.2921], ["Ge", 0.3778, 0.875, 0.2921], ["Si", 0.6223, 0.125, 0.2921], ["Ge", 0.8778, 0.375, 0.2921], ["Si", 0.6223, 0.625, 0.2921], ["Ge", 0.8778, 0.875, 0.2921], ["Si", 0.0027, 0.0, 0.2504], ["Ge", 0.2472, 0.25, 0.2504], ["Si", 0.0027, 0.5, 0.2504], ["Ge", 0.2472, 0.75, 0.2504], ["Si", 0.5027, 0.0, 0.2504], ["Ge", 0.7472, 0.25, 0.2504], ["Si", 0.5027, 0.5, 0.2504], ["Ge", 0.7472, 0.75, 0.2504], ["Si", 0.1223, 0.375, 0.2087], ["Ge", 0.3778, 0.125, 0.2087], ["Si", 0.1223, 0.875, 0.2087], ["Ge", 0.3778, 0.625, 0.2087], ["Si", 0.6223, 0.375, 0.2087], ["Ge", 0.8778, 0.125, 0.2087], ["Si", 0.6223, 0.875, 0.2087], ["Ge", 0.8778, 0.625, 0.2087], ["Si", 0.0027, 0.25, 0.1669], ["Ge", 0.2472, 0.0, 0.1669], ["Si", 0.0027, 0.75, 0.1669], ["Ge", 0.2472, 0.5, 0.1669], ["Si", 0.5027, 0.25, 0.1669], ["Ge", 0.7472, 0.0, 0.1669], ["Si", 0.5027, 0.75, 0.1669], ["Ge", 0.7472, 0.5, 0.1669], ["Si", 0.1223, 0.125, 0.1252], ["Ge", 0.3778, 0.375, 0.1252], ["Si", 0.1223, 0.625, 0.1252], ["Ge", 0.3778, 0.875, 0.1252], ["Si", 0.6223, 0.125, 0.1252], ["Ge", 0.8778, 0.375, 0.1252], ["Si", 0.6223, 0.625, 0.1252], ["Ge", 0.8778, 0.875, 0.1252], ["Si", 0.9984, 0.0024, 0.0836], ["Ge", 0.2487, 0.2455, 0.0812], ["Si", 0.0022, 0.499, 0.0836], ["Ge", 0.2484, 0.7496, 0.0834], ["Si", 0.4987, 0.0021, 0.0825], ["Ge", 0.7463, 0.2516, 0.0817], ["Si", 0.5052, 0.4991, 0.0834], ["Ge", 0.746, 0.7502, 0.086], ["Si", 0.1075, 0.3649, 0.0396], ["Ge", 0.3751, 0.1186, 0.0359], ["Si", 0.1166, 0.8716, 0.0437], ["Ge", 0.3843, 0.6303, 0.0417], ["Si", 0.6245, 0.3814, 0.0391], ["Ge", 0.8728, 0.123, 0.0397], ["Si", 0.6197, 0.8718, 0.0445], ["Ge", 0.8771, 0.6281, 0.0456], ["Si", 0.0039, 0.2268, 0.9953], ["Ge", 0.2051, 0.0131, 0.9977], ["Si", 0.9823, 0.7636, 0.0038], ["Ge", 0.2783, 0.4632, 0.0117], ["Si", 0.485, 0.2704, 0.0008], ["Ge", 0.7631, 0.9677, 0.0011], ["Si", 0.524, 0.7387, 0.0005], ["Ge", 0.7373, 0.5355, 0.9993], ["Al", 0.4087, 0.7274, 0.5445], ["O", 0.478, 0.1264, 0.5228], ["B", 0.6236, 0.2682, 0.9352], ["O", 0.8393, 0.994, 0.73], ["O", 0.6469, 0.4684, 0.6511], ["O", 0.1386, 0.8181, 0.8634], ["O", 0.4615, 0.3278, 0.5296], ["O", 0.433, 0.339, 0.8867], ["Al", 0.5091, 0.9804, 0.5019], ["B", 0.1659, 0.6077, 0.5298], ["B", 0.6418, 0.2861, 0.8058], ["Al", 0.0892, 0.3652, 0.7993], ["Al", 0.7715, 0.9024, 0.6919], ["Al", 0.3324, 0.8355, 0.9351], ["Al", 0.6798, 0.0953, 0.8714], ["O", 0.7595, 0.7916, 0.462], ["O", 0.3518, 0.6161, 0.7892], ["Al", 0.3983, 0.6481, 0.6446], ["Al", 0.2209, 0.8271, 0.6793], ["B", 0.5906, 0.8652, 0.7892], ["O", 0.8043, 0.3374, 0.6318], ["O", 0.9354, 0.9234, 0.4403], ["B", 0.8716, 0.115, 0.7222], ["O", 0.0216, 0.6932, 0.9636], ["O", 0.1194, 0.6628, 0.4378], ["O", 0.2732, 0.207, 0.6553], ["O", 0.3642, 0.2469, 0.7341], ["O", 0.1417, 0.8443, 0.7256], ["Al", 0.4858, 0.9341, 0.8638], ["O", 0.2763, 0.6959, 0.9153], ["O", 0.3458, 0.8385, 0.7242], ["O", 0.981, 0.8802, 0.7953], ["Al", 0.402, 0.4732, 0.5088], ["Al", 0.8797, 0.2328, 0.5006], ["O", 0.111, 0.1344, 0.9814], ["B", 0.2855, 0.5409, 0.8108], ["O", 0.6085, 0.9098, 0.7054], ["O", 0.6129, 0.2252, 0.5708], ["O", 0.2885, 0.6202, 0.5259], ["O", 0.9966, 0.9596, 0.5903], ["O", 0.7202, 0.6099, 0.5247], ["Al", 0.3655, 0.3015, 0.7805], ["O", 0.114, 0.2118, 0.8019], ["B", 0.0068, 0.4974, 0.7322], ["O", 0.9778, 0.691, 0.6749], ["Al", 0.0165, 0.8495, 0.5509], ["B", 0.5912, 0.0122, 0.6783], ["B", 0.0766, 0.9666, 0.6223], ["B", 0.6133, 0.6483, 0.5354], ["Al", 0.1124, 0.5806, 0.6636], ["O", 0.9416, 0.6019, 0.739], ["O", 0.8886, 0.8695, 0.9937], ["O", 0.8219, 0.5287, 0.9555], ["Al", 0.118, 0.8915, 0.8166], ["B", 0.9778, 0.4838, 0.8703], ["B", 0.1991, 0.147, 0.8203], ["O", 0.5086, 0.3006, 0.8073], ["O", 0.8434, 0.1362, 0.6052], ["B", 0.9441, 0.0775, 0.8864], ["O", 0.4415, 0.5059, 0.6311], ["B", 0.1612, 0.1842, 0.6438], ["Al", 0.3436, 0.2279, 0.5039], ["B", 0.9186, 0.6922, 0.7128], ["O", 0.0906, 0.5614, 0.6123], ["O", 0.4835, 0.5414, 0.9019], ["O", 0.499, 0.3263, 0.6661], ["O", 0.117, 0.0848, 0.4395], ["O", 0.6601, 0.9426, 0.5156], ["O", 0.5608, 0.2055, 0.9639], ["O", 0.1291, 0.0609, 0.6387], ["Al", 0.85, 0.8857, 0.7698], ["Al", 0.9045, 0.6409, 0.9305], ["B", 0.5287, 0.2295, 0.5429], ["O", 0.2558, 0.5768, 0.8509], ["B", 0.0502, 0.6539, 0.5914], ["O", 0.628, 0.6209, 0.4294], ["Al", 0.8112, 0.9854, 0.6147], ["O", 0.589, 0.7669, 0.5497], ["B", 0.5248, 0.4327, 0.6497], ["Al", 0.4986, 0.7969, 0.7159], ["Al", 0.1515, 0.671, 0.8819], ["O", 0.3757, 0.7437, 0.5973], ["O", 0.0706, 0.2652, 0.6371], ["O", 0.9117, 0.5813, 0.4681], ["O", 0.4414, 0.7552, 0.8532], ["O", 0.5975, 0.3872, 0.9297], ["O", 0.963, 0.7348, 0.603], ["O", 0.4741, 0.9603, 0.4525], ["O", 0.2438, 0.6684, 0.6664], ["O", 0.2128, 0.9307, 0.9497], ["O", 0.0949, 0.5224, 0.5158], ["O", 0.0422, 0.2548, 0.4945], ["Al", 0.2554, 0.9624, 0.5336], ["O", 0.3778, 0.3637, 0.9855], ["Al", 0.9215, 0.2254, 0.6426], ["O", 0.9818, 0.4046, 0.7595], ["O", 0.3937, 0.8812, 0.5238], ["O", 0.8816, 0.4298, 0.8859], ["O", 0.2517, 0.4248, 0.7957], ["O", 0.9058, 0.1369, 0.6843], ["O", 0.1018, 0.6967, 0.5548], ["O", 0.2689, 0.3745, 0.5018], ["Al", 0.8217, 0.3426, 0.7484], ["O", 0.2516, 0.8379, 0.7888], ["O", 0.7964, 0.3989, 0.6999], ["O", 0.3459, 0.9328, 0.892], ["O", 0.35, 0.2066, 0.4526], ["O", 0.4521, 0.8068, 0.9652], ["Al", 0.764, 0.8944, 0.9083], ["O", 0.6215, 0.6425, 0.9852], ["O", 0.4536, 0.487, 0.46], ["O", 0.6368, 0.9269, 0.8784], ["O", 0.1079, 0.933, 0.5162], ["O", 0.4988, 0.0839, 0.6798], ["O", 0.5012, 0.6993, 0.678], ["O", 0.8309, 0.0229, 0.8805], ["O", 0.8375, 0.7789, 0.7237], ["O", 0.9292, 0.2846, 0.9593], ["O", 0.0412, 0.4541, 0.8375], ["B", 0.9667, 0.789, 0.6435], ["O", 0.9512, 0.1973, 0.8809], ["Al", 0.3855, 0.6358, 0.8807], ["O", 0.6863, 0.2021, 0.831], ["O", 0.1816, 0.0319, 0.8358], ["O", 0.5112, 0.0981, 0.87], ["B", 0.2434, 0.8416, 0.7473], ["Al", 0.1182, 0.3915, 0.4883], ["B", 0.5021, 0.4229, 0.9057], ["O", 0.5374, 0.7667, 0.7674], ["O", 0.0732, 0.4333, 0.4324], ["O", 0.0373, 0.0102, 0.8993], ["O", 0.0881, 0.4847, 0.703], ["O", 0.7302, 0.8984, 0.5816], ["O", 0.7171, 0.9735, 0.9517], ["B", 0.7446, 0.4027, 0.6628], ["Al", 0.8265, 0.6816, 0.4951], ["O", 0.8598, 0.1932, 0.752], ["O", 0.8941, 0.8113, 0.5199], ["O", 0.3278, 0.8866, 0.6471], ["O", 0.3153, 0.1984, 0.8223], ["O", 0.8382, 0.3047, 0.5432], ["Al", 0.0801, 0.0905, 0.4949], ["O", 0.9102, 0.0697, 0.5007], ["O", 0.2349, 0.1145, 0.5187], ["Al", 0.7604, 0.2599, 0.5838], ["O", 0.6988, 0.0112, 0.6561], ["Al", 0.4045, 0.7658, 0.8017], ["O", 0.7021, 0.3603, 0.7811], ["Al", 0.404, 0.2161, 0.6842], ["Al", 0.8457, 0.9257, 0.4835], ["B", 0.6662, 0.872, 0.5499], ["O", 0.7155, 0.218, 0.9128], ["Al", 0.8673, 0.2927, 0.9105], ["O", 0.2431, 0.91, 0.5825], ["Al", 0.181, 0.9603, 0.8914], ["O", 0.7076, 0.8865, 0.7908], ["O", 0.8286, 0.757, 0.9092], ["B", 0.3169, 0.8534, 0.6088], ["O", 0.7961, 0.2774, 0.4597], ["O", 0.5008, 0.5927, 0.5334], ["Al", 0.4492, 0.2271, 0.852], ["O", 0.0183, 0.5897, 0.8918], ["O", 0.4948, 0.921, 0.8088], ["O", 0.635, 0.111, 0.4282], ["O", 0.0828, 0.8577, 0.6462], ["O", 0.8663, 0.8672, 0.6499]]}, "definitions": "The barrier for holes is the channel's valence edge less the insulator's, and that for electrons is the insulator's conduction edge less the channel's. By our own rule, the glass's valence edge passes over one filled level for every 20 anions, which in oxides usually puts it 0.2 to 0.7 eV under the highest, and with nitrogen can put it further. Its conduction edge passes over up to as many empty levels that are spread over fewer than ten atoms.", "run_times": ["r²SCAN and HSE06 on the channel's crystal in our DFT code (8 atoms): 40 s on 16 vCPUs (AMD EPYC).", "melt, quench and vibrations of the glass with PET-MAD, 6 runs (125 atoms): 1,230 to 2,895 s each on 4 vCPUs (AMD EPYC, Intel Xeon).", "r²SCAN relaxation of the glass in our DFT code, 6 runs (125 atoms): 151 to 278 s each on 16 vCPUs (AMD EPYC).", "levels of the glass in our DFT code, once with HSE06 and twice with dielectric-dependent PBE0, 6 runs (125 atoms): 172 to 465 s each on 16 vCPUs (AMD EPYC, Intel Xeon).", "melt and quench of the insulator on the channel with PET-MAD, 10 runs (254 atoms): 1,267 to 2,051 s each on 16 vCPUs (AMD EPYC).", "r²SCAN relaxation of the stack in our DFT code, 10 runs (254 atoms): 159 to 677 s each on 16 vCPUs (AMD EPYC, Intel Xeon)."]}